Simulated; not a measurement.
{"formula": "TiCrPt6", "space_group": "P4/mmm", "property": "plasma frequency and Fermi velocity", "method": {"name": "r²SCAN", "program": "The DFT code and BoltzTraP2 26.3.1", "known_error": "In our tests on 28 metals, its plasma frequencies missed the measured ones by 13% in the median and were mostly too high, most of all in the magnets Fe and FeSn, at 1.7 and 2.6 times the measured."}, "notes": ["BoltzTraP2 interpolated the bands from 1085 irreducible k-points. The sums over the Fermi surface are at 300 K, without spin–orbit coupling. The plasma frequency is Drude's, unscreened. All electrons are taken to have one mean free path λ, which isn't calculated. Correlations that make electrons heavier are left out.", "These are the figures of the magnetic order that is given, and can change much with that order.", "The remaining notes are on the crystal's structure and ground state.", "r²SCAN can give a metal moments that are too large, or that the real one lacks, and can choose the wrong order."], "caution": "The crystal's structure or ground state is in some doubt; see the notes after the results.", "values": {"plasma_frequency_eV": 3.91, "rms_fermi_velocity_1e5_m_per_s": 3.28, "resistivity_times_mean_free_path_1e-16_ohm_m2": 12.3, "lowest_plasma_frequency_eV": 3.66, "highest_plasma_frequency_eV": 4.03, "resistivity_times_mean_free_path_along_best_axis_1e-16_ohm_m2": 11.7, "resistivity_times_mean_free_path_along_worst_axis_1e-16_ohm_m2": 13.5, "spin_polarisation_of_current_percent": -5}, "structure": {"cell": {"a": 3.91, "c": 7.829}, "sites": [["Ti", "1a", 0, 0, 0], ["Cr", "1b", 0, 0, 0.5], ["Pt", "1c", 0.5, 0.5, 0], ["Pt", "1d", 0.5, 0.5, 0.5], ["Pt", "4i", 0, 0.5, 0.2461]], "relaxed_in": "r²SCAN", "starting_structure": "a calculated one from the Alexandria database"}, "ground_state": {"method": "r²SCAN", "program": "dft", "energy_above_hull_meV_per_atom": 0, "magnetic_order": "ferromagnetic", "kind_of_order_is_decided_in_this_method": false}, "notes_on_the_results": {"notes": ["The plasma frequency is 4.03 eV in the ab plane and 3.66 along c, with a root mean square of 3.91.", "The resistivity times λ is 11.7 × 10⁻¹⁶ Ω m² in the ab plane and 13.5 along c, with a harmonic mean of 12.3.", "The mean plasma frequency is 2.70 eV for the majority spin and 2.83 eV for the minority spin, which add in squares. In these sums the two spins have 0.54 and 0.27 states per eV and atom, with root-mean-square velocities of 2.77 and 4.13 × 10⁵ m/s. With one relaxation time, the current's spin polarisation is 5%, in favour of the minority spin.", "The remaining notes are on the crystal's structure and ground state.", "The magnetic order is undecided, since the lowest states are too close to rank with confidence."]}, "run_times": {"this_property": ["r²SCAN single point with band energies, 8 runs (8 atoms, 784 k-points, spin-polarised): from 17 s (bands at 72 k-points) to 31 s (bands at 320 k-points) on 16 vCPUs (AMD EPYC), summing to 3.0 min.", "BoltzTraP2, band interpolation and Boltzmann transport, 4 runs (8 atoms, 17 bands): from 9 s (72 irreducible k-points) to 20 s (1,085 irreducible k-points) on 4 vCPUs (AMD EPYC), summing to 54 s.", "Together these used 52 vCPU-minutes."]}}